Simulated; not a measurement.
{"title": "Selective deposition: the packing of a layer of CF₃COOH [trifluoroacetic acid] on amorphous Al₂O₃ with 7.2 OH per nm²", "series": [{"series": "Selective deposition: a layer of CF₃COOH [trifluoroacetic acid] on each surface", "what_changes": "the surface"}, {"series": "Selective deposition: a layer of each inhibitor on amorphous Al₂O₃ with 7.2 OH per nm²", "what_changes": "the inhibitor"}], "layer": "a layer of C₂O₂F₃ from CF₃COOH, held by O–Al bonds, in place of some of the face's OH", "equation": "CF₃COOH + OH* → C₂O₂F₃* + H₂O", "notation": "A star marks what is bound to the surface.", "method": {"slab": "The slab was cut from a glass that the learned potential PET-MAD-S 1.6 quenched from the melt, and that r²SCAN+rVV10 relaxed to zero stress. Its lower part is held, and carries three split water molecules. That potential placed the water, and annealed the slab, and r²SCAN+rVV10 then chose among several forms. For this record DFT relaxed all but the 52 held atoms of the slab's 111 (Al₃₆H₁₄O₆₁), in a periodic cell of 10.36 by 10.70 Å at 90° (1.11 nm²) that is 30 Å high.", "dft": "Plane-wave PAW DFT, with a cutoff of 570 eV (around which the plane waves fade out), the Γ point alone, Gaussian smearing of 0.01 eV and a dipole correction. Each gas is one molecule in a box, at the same cutoff. Structures were converged on r²SCAN+rVV10's own forces, nearly always to 0.04 eV/Å, and to 0.1 unless a doubt says otherwise, by our optimiser, in which a learned potential only chooses the next point. Each energy is then a single point with a search for lower electronic states, magnetic ones included. The values in HSE06-D3(BJ), optB88-vdW, rev-vdW-DF2 and ωB97M-V are such single points on r²SCAN+rVV10's structures, and not those methods' own minima or saddles.", "form": "Its form is the product of a first reaction on the clean face: condensation of its O–H with the face's O–H group. Our rule on r²SCAN+rVV10's rates picked it as the likeliest to last, of the forms that were calculated.", "search": "Molecules were added one at a time, from 405 starts in all, which the potential PET-MAD (PET-MAD-S 1.6, learned from r²SCAN without spin), with D3(BJ) added, relaxed and ranked. In that search each took the lowest site that was left, and the earlier ones kept theirs, though DFT may have preferred other sites at each coverage. The best were also annealed from 450 K with a second learned potential. At each listed coverage DFT took a few steps from the best few of each search, and relaxed the lowest. A lower packing may exist.", "lower_forms": "In r²SCAN+rVV10, a start from the packing of an inhibitor with other tails found the cell with 3 molecules 0.43 eV lower, the cell with 4 molecules 0.39 eV lower and the cell with 5 molecules 0.14 eV lower. In r²SCAN+rVV10, a start with one of the face's OH groups on another Al atom found the cell with 2 molecules 0.14 eV lower. DFT relaxed each such form, in which molecules or protons have moved, and perhaps some of the face's own atoms and bonds. The energies below are the lowest forms', but the structures, their other properties and the run times are the first search's. The energy of taking one molecule from the full layer, or of filling its hole, doesn't use that other inhibitor's packing."}, "known_errors": ["This method's transition states missed our check against measurements: r²SCAN+rVV10 put 18 of 19, mostly of small molecules on silicon and metals, lower against the gas than experiments do, and was off by 0.38 eV on average (76% of their mean size, or 3.7 decades in a rate at 250 °C), and rev-vdW-DF2 by 0.30 eV (59%). A second check judged r²SCAN+rVV10's mean errors by pass marks that we fixed beforehand. Its measurements are mostly of small molecules, and its desorptions mostly of weakly bound ones, near 200 K. The 55 free-energy barriers to desorption from metals were 22% off, mostly too high, which passes, but is no better than guessing one value for all (rev-vdW-DF2 was 30% off, mostly too low, and misses). Without Au and Ag r²SCAN+rVV10's error is 32%, which would miss. The 31 on bare oxides and graphite were 18% off, which passes (rev-vdW-DF2 was 29% off, and misses). The 20 prefactors of desorption were 1.5 decades off, mostly too high, which only just passes, but is no better than guessing one value for all. The 16 free-energy barriers to a first reaction on metals were 26% off, mostly too low, which misses (rev-vdW-DF2 was 26% off, mostly too low, and misses). The 14 free-energy barriers to a layer's decomposition on metals were 51% off, mostly too high, which misses, and is no better than guessing one value for all (rev-vdW-DF2 was 50% off, and misses). The worst was four times too high, in a perfect layer that left its fragments no free site, and 3 more layers gave no value. The 10 chances that a precursor reacts at a collision were 4.2 decades off, too high in 8, which misses, and is no better than guessing one value for all (rev-vdW-DF2 was 4.0 decades off, too high in 8, and misses). About half of those references are our estimates from the dose that saturates a face, whereas the calculation is for its best site. The 12 chances that H₂ or CH₄ reacts at a collision with a metal were 1.6 decades off, too high in 12, which passes (rev-vdW-DF2 was 1.0 decades off, too high in 10, and passes). The 43 full layers' densities were 27% off, which misses. On metals the outcome was right for 42 of 43 molecules that react on heating, and 18 of 27 that leave whole, which misses. Another 5 of its slowest cases hadn't ended. No rate was checked for a precursor of Mo, Ru or Hf, on a native oxide, or for any precursor on a layer.", "Of 30 random early layers that were searched again, twice as hard and from another seed, 28 (nine on conductors) were compared in r²SCAN+rVV10, as the other two had since been given another form. The full layer's count changed in 10 (36%), by one molecule in seven and by two in three, so its density is rough. At the same coverage the mean energy of adding moved by 0.05 eV on average (4% of its mean size), either way. The first molecule's moved by over 0.1 eV in five, and by 0.69 eV (32%) at most.", "This is one patch of 1.1 nm² of one glass, whose sites differ from each other and from other patches'.", "Every molecule takes one form, that of the first on the clean face, and counts only if it lies about as close to the face as that. Later reactions, such as further bonds to the face or cross-links, are left out, as are the barriers to adding each molecule. The cell holds a whole number of molecules, so the density comes in steps of 0.90 per nm². A real layer has disorder and gaps that so small a cell can't show.", "Energies are electronic ones, extrapolated to no smearing, with no zero-point, thermal or entropy terms and no spin–orbit coupling. They hold for this slab and coverage, and the slab's size wasn't varied for this case.", "These are calculated steps on ideal slabs, and no forecast of whether or where a film grows, even where the methods agree. A rule that we built on such steps called 22 of 50 published cases of selective deposition rightly (44%), where always saying “no selectivity” gets 25.", "The Al₂O₃ slab isn't in its lowest form. The values here count from the slab as it was prepared, unless they say otherwise."], "coverages": {"about": "An energy of adding is the equation's, for each molecule that was added since the row before, and is negative where that is favourable. Heights are those of each molecule's top atom above the clean face's four highest heavy atoms. The hidden share and the widest opening (a circle's diameter) are of the molecules' van der Waals spheres, seen from straight above. The spacing is the mean distance to the nearest molecule's foot. Charges are Bader's, for each molecule's largest fragment. All but the energies are r²SCAN+rVV10's.", "in_order": [{"molecules": 0, "per_nm2": 0.0, "protons_on_the_face": {"O–H": 8}, "dipole_e_Å": -0.24, "levels_from_the_vacuum_eV": {"highest_filled": -6.73, "lowest_empty": -2.13}}, {"molecules": 1, "per_nm2": 0.9, "energy_of_adding_eV": {"r²SCAN+rVV10": -1.01, "rev-vdW-DF2": -0.84, "optB88-vdW": -0.95, "HSE06-D3(BJ)": -0.95, "ωB97M-V": -1.08}, "bonds_to_the_face": {"O–Al": {"for_each_molecule": 2.0, "mean_Å": 2.06}}, "heights_Å": [2.2], "spacing_Å": 10.4, "hidden_share": 0.19, "widest_opening_Å": 9.0, "charge_e": -0.92, "protons_on_the_face": {"O–H": 7}, "dipole_e_Å": -0.23, "levels_from_the_vacuum_eV": {"highest_filled": -6.74, "lowest_empty": -2.13}}, {"molecules": 2, "per_nm2": 1.8, "bonds_to_the_face": {"O–Al": {"for_each_molecule": 1.5, "mean_Å": 2.01}}, "hydrogen_bonds": {"the face's O–H to its O": {"for_each_molecule": 1.0, "mean_Å": 1.98}}, "heights_Å": [2.4, 3.2], "spacing_Å": 4.6, "hidden_share": 0.37, "widest_opening_Å": 6.2, "charge_e": -0.89, "protons_on_the_face": {"O–H": 6}, "dipole_e_Å": -0.66, "levels_from_the_vacuum_eV": {"highest_filled": -7.44, "lowest_empty": -2.81}}, {"molecules": 3, "per_nm2": 2.7, "bonds_to_the_face": {"O–Al": {"for_each_molecule": 1.7, "mean_Å": 1.93}}, "hydrogen_bonds": {"the face's O–H to its O": {"for_each_molecule": 1.0, "mean_Å": 1.99}}, "heights_Å": [2.1, 2.9, 3.3], "spacing_Å": 4.0, "hidden_share": 0.56, "widest_opening_Å": 5.4, "charge_e": -0.89, "protons_on_the_face": {"O–H": 5}, "dipole_e_Å": -0.82, "levels_from_the_vacuum_eV": {"highest_filled": -7.74, "lowest_empty": -3.14}}, {"molecules": 4, "per_nm2": 3.6, "is": "the full layer", "bonds_to_the_face": {"O–Al": {"for_each_molecule": 1.5, "mean_Å": 1.9}}, "hydrogen_bonds": {"the face's O–H to its O": {"for_each_molecule": 0.8, "mean_Å": 1.87}}, "heights_Å": [2.0, 2.9, 3.3, 3.3], "spacing_Å": 3.7, "hidden_share": 0.73, "widest_opening_Å": 2.9, "charge_e": -0.88, "protons_on_the_face": {"O–H": 4}, "dipole_e_Å": -1.07, "levels_from_the_vacuum_eV": {"highest_filled": -8.15, "lowest_empty": -3.46}}, {"molecules": 5, "per_nm2": 4.5, "is": "one more than the full layer", "bonds_to_the_face": {"O–Al": {"for_each_molecule": 1.6, "mean_Å": 1.89}, "C–Al": {"for_each_molecule": 0.2, "mean_Å": 2.49}}, "hydrogen_bonds": {"the face's O–H to its O": {"for_each_molecule": 0.4, "mean_Å": 2.0}}, "heights_Å": [2.2, 2.6, 2.7, 2.7, 3.2], "spacing_Å": 3.5, "hidden_share": 0.86, "widest_opening_Å": 2.3, "charge_e": -0.88, "protons_on_the_face": {"O–H": 3}, "dipole_e_Å": -1.05, "levels_from_the_vacuum_eV": {"highest_filled": -7.59, "lowest_empty": -3.5}}]}, "full_layer": {"criterion": "By our own criterion the layer is full once further molecules would each gain over 0.8 eV less than the first, on average. That includes 0.1 eV, as its first molecule lies deeper than in the separate calculation on the clean face. The rest is, roughly and within bounds of our own, how much more weakly a molecule could bind and still be taken up and stay at 200 °C.", "molecules": 4, "per_nm2": 3.6, "count_by_each_method_among_the_listed_coverages": {"r²SCAN+rVV10": 4, "rev-vdW-DF2": 4, "optB88-vdW": 4, "HSE06-D3(BJ)": 4, "ωB97M-V": 3}}, "values": [{"quantity": "the energy of adding the first molecule", "eV": {"r²SCAN+rVV10": -1.01, "rev-vdW-DF2": -0.84, "optB88-vdW": -0.95, "HSE06-D3(BJ)": -0.95, "ωB97M-V": -1.08}, "agreement": "The slab's 5 methods with dispersion agree on the sign, and span 0.24 eV, or 24% of r²SCAN+rVV10's value."}, {"quantity": "the mean energy of adding a molecule, up to the full layer", "eV": {"r²SCAN+rVV10": -0.75, "rev-vdW-DF2": -0.65, "optB88-vdW": -0.78, "HSE06-D3(BJ)": -0.69, "ωB97M-V": -0.76}, "agreement": "The slab's 5 methods with dispersion agree on the sign, and span 0.13 eV, or 17% of r²SCAN+rVV10's value."}], "structure": {"about": "The full layer as r²SCAN+rVV10 relaxed it, in Å, without the hydrogens on carbon. The vacuum lies along +z.", "cell_in_the_plane": [[10.36, 0.0], [-0.07, 10.7]], "molecules": ["O 10.77 2.52 17.00; C 11.68 1.67 16.76; O 11.82 0.99 15.74; C 12.74 1.50 17.87; F 13.91 1.09 17.32; F 12.96 2.62 18.53; F 12.35 0.55 18.73", "O 3.14 8.49 16.74; C 2.36 8.44 17.75; O 1.13 8.41 17.75; C 3.12 8.40 19.10; F 3.66 7.17 19.24; F 4.12 9.29 19.12; F 2.32 8.63 20.13", "O 8.16 2.61 17.27; C 7.24 1.82 17.54; O 6.93 0.78 16.90; C 6.35 2.20 18.74; F 5.45 3.11 18.31; F 5.70 1.15 19.22; F 7.07 2.75 19.70", "O 8.49 9.28 16.86; C 8.96 9.70 18.02; O 9.36 10.81 18.24; C 8.80 8.67 19.16; F 7.56 8.83 19.66; F 8.91 7.41 18.72; F 9.68 8.87 20.12"], "atoms_of_the_face_that_they_are_bonded_to": "Al 0.44 1.21 13.87; Al 2.82 8.36 14.90; Al 9.36 2.66 15.82; Al 7.93 10.56 15.72"}, "run_times": ["search for a layer's packing with the learned potential PET-MAD and D3(BJ), 6 runs (118 to 153 atoms): 341 to 488 s each on 32 vCPUs (Intel Xeon).", "r²SCAN+rVV10 relaxation, with the learned potential PET-MAD choosing the steps, 3 runs (111 to 126 atoms): 16 to 110 s each on 16 vCPUs (AMD EPYC, Intel Xeon).", "r²SCAN+rVV10 single point, with a search for lower electronic states, 8 runs (111 to 136 atoms): 38 to 170 s each on 16 vCPUs (AMD EPYC, Intel Xeon).", "anneals by molecular dynamics, and relaxations with a learned potential, and not DFT, 5 runs (116 to 136 atoms): 82 to 152 s each on one shared H100.", "r²SCAN+rVV10 start of a relaxation, with the learned potential PET-MAD choosing the steps, 25 runs (116 to 136 atoms): 31 to 237 s each on 16 vCPUs (AMD EPYC, Intel Xeon).", "r²SCAN+rVV10 relaxation of a molecule in the DFT code, with the learned potential PET-MAD choosing the steps, 2 runs (3 to 8 atoms): 12 to 36 s each on 8 vCPUs (AMD EPYC, Intel Xeon).", "r²SCAN+rVV10 single point of a molecule in the DFT code, with a search for lower electronic states, 2 runs (3 to 8 atoms): 11 to 43 s each on 8 vCPUs (AMD EPYC, Intel Xeon).", "search for a layer's weakest molecule with the learned potential PET-MAD and D3(BJ) (139 atoms): 58 s on 16 vCPUs (Intel Xeon).", "rev-vdW-DF2 single point, with a search for lower electronic states, 7 runs (111 to 136 atoms): 40 to 192 s each on 16 vCPUs (AMD EPYC, Intel Xeon).", "optB88-vdW single point, with a search for lower electronic states, 7 runs (111 to 136 atoms): 35 to 206 s each on 16 vCPUs (AMD EPYC, Intel Xeon).", "HSE06-D3(BJ) single point, with a search for lower electronic states, 7 runs (111 to 136 atoms): 131 to 562 s each on 16 vCPUs (AMD EPYC, Intel Xeon).", "ωB97M-V single point, with a search for lower electronic states, 7 runs (111 to 136 atoms): 471 to 1,710 s each on 16 vCPUs (AMD EPYC, Intel Xeon).", "rev-vdW-DF2 single point of a molecule in the DFT code, with a search for lower electronic states, 2 runs (3 to 8 atoms): 27 to 44 s each on 8 vCPUs (AMD EPYC, Intel Xeon).", "optB88-vdW single point of a molecule in the DFT code, with a search for lower electronic states, 2 runs (3 to 8 atoms): 27 to 43 s each on 8 vCPUs (AMD EPYC, Intel Xeon).", "HSE06-D3(BJ) single point of a molecule in the DFT code, with a search for lower electronic states, 2 runs (3 to 8 atoms): 29 to 32 s each on 8 vCPUs (AMD EPYC).", "ωB97M-V single point of a molecule in the DFT code, with a search for lower electronic states, 2 runs (3 to 8 atoms): 54 to 71 s each on 8 vCPUs (AMD EPYC)."]}